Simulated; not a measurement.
{"formula": "ZrOS", "space_group": "P2_13", "property": "phonon spectrum", "method": {"name": "harmonic phonons by finite displacements in r²SCAN", "program": "The DFT code for the forces and phonopy 4.13 for the interpolation, with our own scripts for the force constants and sums", "known_error": "In our tests of r²SCAN on insulators without moments, the highest optical frequency at Γ, without any longitudinal shift, was typically 1.3% from the measured one (91 crystals) and the entropy at 298 K 1.2% (62), with nine in ten within about 6 and 4%, but one soft polar mode was 30% too low."}, "notes": ["The force constants are from frozen waves at 4 distinct wavevectors, on a superlattice that is at least 11 Å across.", "The LO–TO splitting is from Born charges and ε∞ found by perturbation theory with r²SCAN.", "The optical frequencies at Γ are without the shift of the longitudinal modes.", "The sums over the modes are given whether or not the crystal survives to each temperature, and leave out anharmonicity and thermal expansion.", "An instability between the calculated wavevectors could be missed, as could a weak one to a uniform strain.", "The Debye temperature is that of a Debye spectrum with the same mean frequency, and can lie far from the usual one, which rests on the sound waves.", "The dispersion's lines are in the reciprocal axes of the conventional cell, and run from Γ up to the wave that doubles the primitive cell. A point with * is interpolated, which is least sure for the lowest branches, and can make a real mode imaginary. At ζ = 0 the longitudinal modes have their shift for that direction.", "The remaining notes are on the crystal's structure and ground state.", "The gap in r²SCAN is typically 20 to 30% too narrow, by our tests."], "structure": {"cell": {"a": 5.723}, "sites": [["Zr", "4a", 0.3213, 0.3213, 0.3213], ["O", "4a", 0.905, 0.905, 0.905], ["S", "4a", 0.5821, 0.5821, 0.5821]], "relaxed_in": "r²SCAN", "starting_structure": "a measured one from the Crystallography Open Database"}, "values": {"has_imaginary_modes": false, "highest_frequency_cm-1": 626, "optical_frequencies_at_gamma_cm-1": [142, 142, 164, 177, 177, 177, 217, 217, 217, 247, 247, 247, 248, 248, 255, 273, 273, 273, 293, 293, 293, 311, 362, 362, 362, 494, 494, 503, 503, 503, 579, 579, 579], "highest_longitudinal_frequency_at_gamma_cm-1": 626, "frequencies_at_zone_boundary_cm-1": {"X": [90, 90, 99, 99, 154, 154, 181, 181, 204, 204, 213, 213, 241, 241, 252, 252, 267, 267, 277, 277, 280, 280, 307, 307, 328, 328, 367, 367, 498, 498, 499, 499, 570, 570, 600, 600], "M": [108, 108, 112, 112, 159, 159, 175, 175, 211, 211, 216, 216, 244, 244, 259, 259, 268, 268, 270, 270, 293, 293, 298, 298, 322, 322, 365, 365, 499, 499, 501, 501, 562, 562, 602, 602], "R": [127, 127, 127, 127, 138, 138, 138, 138, 244, 244, 244, 244, 250, 250, 250, 250, 267, 267, 267, 267, 296, 296, 296, 296, 342, 342, 342, 342, 499, 499, 499, 499, 582, 582, 582, 582]}, "dispersion_cm-1": {"(ζ, 0, 0)": {"ζ = 0": [0, 0, 0, 142, 142, 164, 177, 177, 180, 217, 217, 220, 247, 247, 248, 248, 252, 255, 273, 273, 289, 293, 293, 311, 337, 362, 362, 362, 494, 494, 503, 503, 565, 579, 579, 626], "ζ = 1/4*": [50, 51, 87, 133, 135, 160, 161, 192, 196, 209, 211, 219, 245, 248, 249, 260, 260, 261, 264, 278, 282, 286, 295, 309, 336, 347, 360, 368, 495, 496, 501, 503, 567, 573, 587, 617], "ζ = 1/2": [90, 90, 99, 99, 154, 154, 181, 181, 204, 204, 213, 213, 241, 241, 252, 252, 267, 267, 277, 277, 280, 280, 307, 307, 328, 328, 367, 367, 498, 498, 499, 499, 570, 570, 600, 600]}, "(ζ, ζ, 0)": {"ζ = 0": [0, 0, 0, 142, 142, 164, 177, 177, 180, 217, 217, 220, 247, 247, 248, 248, 252, 255, 273, 273, 289, 293, 293, 311, 337, 362, 362, 362, 494, 494, 503, 503, 565, 579, 579, 626], "ζ = 1/4*": [64, 72, 117, 130, 138, 151, 164, 188, 198, 208, 213, 221, 245, 247, 251, 254, 258, 268, 271, 276, 286, 290, 291, 308, 331, 343, 361, 367, 495, 496, 501, 503, 565, 570, 591, 614], "ζ = 1/2": [108, 108, 112, 112, 159, 159, 175, 175, 211, 211, 216, 216, 244, 244, 259, 259, 268, 268, 270, 270, 293, 293, 298, 298, 322, 322, 365, 365, 499, 499, 501, 501, 562, 562, 602, 602]}, "(ζ, ζ, ζ)": {"ζ = 0": [0, 0, 0, 142, 142, 164, 177, 177, 180, 217, 217, 220, 247, 247, 248, 248, 252, 255, 273, 273, 289, 293, 293, 311, 337, 362, 362, 362, 494, 494, 503, 503, 565, 579, 579, 626], "ζ = 1/4*": [76, 85, 132, 135, 135, 148, 163, 186, 198, 211, 217, 227, 241, 243, 255, 257, 260, 271, 274, 279, 286, 291, 293, 304, 333, 334, 362, 364, 495, 498, 500, 503, 567, 568, 591, 609], "ζ = 1/2": [127, 127, 127, 127, 138, 138, 138, 138, 244, 244, 244, 244, 250, 250, 250, 250, 267, 267, 267, 267, 296, 296, 296, 296, 342, 342, 342, 342, 499, 499, 499, 499, 582, 582, 582, 582]}}, "density_of_states": {"bin_width_cm-1": 40, "percent_of_modes": [0, 2, 6, 9, 7, 10, 22, 11, 6, 5, 0, 0, 11, 0, 9, 2]}, "mean_frequency_cm-1": 302, "mean_frequency_by_element_cm-1": {"Zr": 202, "O": 435, "S": 269}, "debye_temperature_of_the_mean_frequency_K": 580, "widest_gap_cm-1": 125, "branch_groups": [{"branches": 28, "range_cm-1": [0, 369], "kinetic_energy_percent": {"S": 42, "Zr": 41, "O": 17}}, {"branches": 4, "range_cm-1": [494, 504], "kinetic_energy_percent": {"O": 92}}, {"branches": 4, "range_cm-1": [562, 626], "kinetic_energy_percent": {"O": 91}}], "zero_point_energy_meV_per_atom": 56.2, "vibrational_free_energy_meV_per_atom": {"50 K": 56, "100 K": 55, "200 K": 45, "298 K": 27, "600 K": -65, "1000 K": -245}, "vibrational_entropy_J_per_K_mol_atoms": {"50 K": 1.0, "100 K": 4.6, "200 K": 13.6, "298 K": 21.1, "600 K": 36.8, "1000 K": 49.1}, "isochoric_heat_capacity_J_per_K_mol_atoms": {"50 K": 2.5, "100 K": 8.8, "200 K": 17.0, "298 K": 20.5, "600 K": 23.7, "1000 K": 24.5}, "isochoric_specific_heat_at_298_K_J_per_g_K": 0.442, "mean_on_site_force_constant_N_per_m": {"Zr": 272, "O": 198, "S": 147}, "rms_displacement_along_one_axis_at_298_K_Å": {"Zr": 0.065, "O": 0.077, "S": 0.072}, "rms_displacement_along_one_axis_at_0_K_Å": {"Zr": 0.034, "O": 0.054, "S": 0.047}}, "ground_state": {"method": "r²SCAN", "program": "dft", "energy_above_hull_meV_per_atom": 0, "magnetic_order": "none"}, "notes_on_the_results": {"notes": ["The zone's boundary is listed only where a wave doubles the cell. The softest mode there has 74% of its kinetic energy on Zr and 17% on S, and moves the atoms mostly across the wavevector. Zr moves furthest.", "The remaining notes are on the crystal's structure and ground state.", "An estimate puts this formula's other structure higher. It rests on a stored DFT result in the DFT code's r²SCAN+rVV10, shifted by a fit to the scale of the DFT code's r²SCAN. Only the shift depends on a structure that a learned potential relaxed."]}, "run_times": {"this_property": ["r²SCAN single point, 7 runs (12 atoms, 128 k-points): 10 to 26 s each on 4 vCPUs (AMD EPYC), summing to 2.5 min.", "r²SCAN single point, 22 runs (24 atoms): from 13 s to 21 s (both of those: 64 k-points) on 16 vCPUs (AMD EPYC), summing to 6.3 min.", "r²SCAN DFPT permittivity and Born charges with their ground state (12 atoms, 54 k-points, further k-points of its own for the field's response): 19 s on 4 vCPUs (AMD EPYC).", "phonopy, phonon spectrum and thermal properties from given force constants (12 atoms): 2 s on 4 vCPUs (AMD EPYC).", "phonopy, phonon density of states from given force constants (12 atoms): 2 s on 4 vCPUs (AMD EPYC).", "phonopy, phonon dispersion from given force constants (12 atoms): 2 s on 4 vCPUs (AMD EPYC).", "Together these used 1.9 vCPU-hours."]}}